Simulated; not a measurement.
{"formula": "CuRhAsO6", "space_group": "P-31c", "property": "band gap", "method": {"name": "HSE06, without phonons or spin–orbit coupling", "program": "dft", "known_error": "In our tests on 44 magnetic insulators of 3d metals, HSE06 missed the measured gap, mostly an edge of absorption, by 0.7 eV on average, and was usually too wide."}, "notes": ["The least direct gap is taken within one spin.", "HSE06's band edges were sought on its k-mesh, at points where the ground state's bands lie at or near their edges, and where its own levels pointed to a narrower gap. So a place that symmetry doesn't fix is usually taken from those bands, and is only rough.", "Coordinates of k are in the reciprocal axes of the conventional cell.", "The remaining notes are on the crystal's structure and ground state.", "r²SCAN binds monovalent Cu in oxides too weakly against divalent Cu and the metal, by about 0.1 eV for each Cu atom in our test against measurement. So it makes Cu₂O unstable against CuO and Cu, though the real one is stable.", "Without a U, r²SCAN can turn an insulating oxide or halide with moments into a metal.", "r²SCAN can give a metal moments that are too large, or that the real one lacks, and can choose the wrong order."], "caution": "Some of these results are doubtful; see the notes after them.", "structure": {"cell": {"a": 4.926, "c": 8.56}, "sites": [["Cu", "2b", 0, 0, 0], ["Rh", "2c", "1/3", "2/3", 0.25], ["As", "2d", "2/3", "1/3", 0.25], ["O", "12i", 0.0177, 0.3601, 0.6312]], "relaxed_in": "r²SCAN", "starting_structure": "a calculated one from the Alexandria database"}, "values": {"band_gap_eV": 0.08, "gap_type": "indirect", "valence_top_at": "near k = (0.33, 0.33, 0.06)", "conduction_bottom_at": "Γ", "least_direct_gap_eV": 0.44, "least_direct_gap_at": "near k = (0.5, −0.25, 0.06)"}, "ground_state": {"method": "r²SCAN", "program": "dft", "energy_above_hull_meV_per_atom": 101, "band_gap_eV": 0.0, "magnetic_order": "ferromagnetic"}, "notes_on_the_results": {"notes": ["Both edges belong to the minority spin.", "HSE06's state is the lower of two that were found with the d or f orbitals filled differently, by 15 meV per atom.", "HSE06 can hold up moments and open a false gap in a compound of a 4d or 5d metal that is really a metal, as many ruthenates and molybdates are.", "The remaining notes are on the crystal's structure and ground state.", "The Cu and Rh ions lie on a symmetry axis and, by a rough count from the net moment, may have their d level partly filled, and no run started from a Jahn–Teller distortion that alternates from ion to ion. So r²SCAN could have missed a gap that needs such a distortion, or an order of the orbitals or charges.", "The ground state leaves out spin–orbit coupling, which is strong on Rh, and can change or remove the moments, and with them the order and any gap."]}, "run_times": {"this_property": ["HSE06 single point with band energies, 5 runs (18 atoms, 96 k-points, spin-polarised): from 2.1 min (bands at 10 k-points) to 3.8 min (bands at 15 k-points) on 16 vCPUs (AMD EPYC), summing to 16 min.", "PBEsol+U single point, 2 runs (18 atoms, 18 k-points, spin-polarised): 8 to 73 s each on 4 vCPUs (AMD EPYC).", "PBEsol+U search for the lowest filling of the orbitals (18 atoms, 18 k-points, spin-polarised, light settings): 2.8 min on 4 vCPUs (AMD EPYC).", "PBEsol+U single point, 5 runs (18 atoms, 18 k-points, spin-polarised): 9 to 18 s each on 4 vCPUs (AMD EPYC), summing to 61 s.", "Together these used 4.6 vCPU-hours."]}}